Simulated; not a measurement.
{"formula": "W2Ni8Pt", "space_group": "C2/m", "property": "plasma frequency and Fermi velocity", "method": {"name": "r²SCAN", "program": "The DFT code and BoltzTraP2 26.3.1", "known_error": "In our tests on 28 metals, its plasma frequencies missed the measured ones by 13% in the median and were mostly too high, most of all in the magnets Fe and FeSn, at 1.7 and 2.6 times the measured."}, "notes": ["BoltzTraP2 interpolated the bands from 1675 irreducible k-points. The sums over the Fermi surface are at 300 K, without spin–orbit coupling. The plasma frequency is Drude's, unscreened. All electrons are taken to have one mean free path λ, which isn't calculated. Correlations that make electrons heavier are left out.", "These are the figures of the magnetic order that is given, and can change much with that order."], "caution": "The crystal's structure or ground state is in some doubt; see the notes after the results.", "structure": {"cell": {"a": 13.091, "b": 3.64, "c": 5.609, "beta": 103.79}, "sites": [["W", "4i", 0.3579, 0, 0.8039], ["Ni", "4i", 0.0905, 0, 0.4603], ["Ni", "4i", 0.1839, 0, 0.9081], ["Ni", "4i", 0.2706, 0, 0.3642], ["Ni", "4i", 0.4515, 0, 0.273], ["Pt", "2a", 0, 0, 0]], "relaxed_in": "r²SCAN", "starting_structure": "a calculated one from the Alexandria database"}, "values": {"plasma_frequency_eV": 2.09, "rms_fermi_velocity_1e5_m_per_s": 1.64, "resistivity_times_mean_free_path_1e-16_ohm_m2": 20.8, "lowest_plasma_frequency_eV": 1.73, "highest_plasma_frequency_eV": 2.42, "resistivity_times_mean_free_path_along_best_axis_1e-16_ohm_m2": 15.2, "resistivity_times_mean_free_path_along_worst_axis_1e-16_ohm_m2": 28.7}, "ground_state": {"method": "r²SCAN", "program": "dft", "energy_above_hull_meV_per_atom": 52, "magnetic_order": "antiferromagnetic", "kind_of_order_is_decided_in_this_method": false}, "notes_on_the_results": {"notes": ["The plasma frequency is 2.42 eV along b, 2.07 at 6° from c and 1.73 at 6° from the normal to the bc plane, with a root mean square of 2.09. On their own k-mesh, these sums have 0.73 states per eV and atom at the Fermi level.", "The resistivity times λ is 15.2 × 10⁻¹⁶ Ω m² along b, 23.1 at 19° from c and 28.7 at 19° from the normal to the bc plane, with a harmonic mean of 20.8.", "The remaining notes are on the crystal's structure and ground state.", "The magnetic order is undecided, since the lowest states are too close to rank with confidence. Only some starts reach its moments, and DFT often gives such a metal moments that the real one lacks, so this one's may not be real."]}, "run_times": {"this_property": ["r²SCAN single point with band energies, 19 runs (22 atoms, 432 k-points, spin-polarised): from 98 s (bands at 91 k-points) to 6.1 min (bands at 121 k-points) on 16 vCPUs, summing to 48 min.", "BoltzTraP2, band interpolation and Boltzmann transport, 4 runs (22 atoms, 30 bands): from 7 s (91 irreducible k-points) to 21 s (1,675 irreducible k-points) on 4 vCPUs (AMD EPYC), summing to 45 s.", "Together these used 13 vCPU-hours."]}}